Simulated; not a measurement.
{"film": "hydrogenated amorphous carbon (a-C:H) with 36% H", "gas": "He", "method": "Plane-wave PAW DFT in VASP 6.6.1, at Γ, in fixed periodic cells with one neutral molecule or atom of the gas. The learned potential PET-MAD-S 1.6, with D3, proposed the sites and paths, and chose the optimiser's steps. Any structure here was then relaxed on r²SCAN+rVV10's own forces, with a cutoff of 400 eV and VASP's standard PAW datasets for most non-metals. Those settings also gave the vibrations, and leave multiple bonds such as N₂'s about 1% too long. Energies are single points at those structures, with more accurate datasets and a cutoff of 600 eV, in r²SCAN+rVV10, rev-vdW-DF2, PBE0-D3(BJ) and r²SCAN. The last lacks long-range dispersion, and any of them may prefer another site or path than the first's. Spin is assumed to be absent. Energies have no zero-point or thermal term, unless they say so.", "cells": "The film is modelled by 5 periodic cells, with no surface, which were chosen from 12 for a low energy and a wide gap. Each was built from chosen groups, with no dangling bond, by Wooten, Winer and Weaire's bond switching on our own rough springs, at a chosen 1.75 g/cm³, so its chemistry is assumed, and a deposited film has more defects. The learned potential PET-MAD-S 1.6 then relaxed each, with or without a brief anneal, and kept whichever of 20 or more local disturbances lowered it, and r²SCAN+rVV10 relaxed it to zero stress. This case tried 5 of them, with their atoms relaxed again in VASP.", "check_against_measurements": "This case has no verdict of its own. r²SCAN+rVV10's medians, with zero-point energy, were compared with measurements by marks that were set beforehand. For He, Ne, H₂, O₂, Ar and N₂ in plain, melt-quenched amorphous SiO₂ they're 0.07 eV from silica glass's heats of solution on average, and five bind too strongly. That passes the mark of 0.1 eV, but is 64% of their mean size, so it shows little more than that they're small. SiO₂ of ordinary density that was built by bond switching does the same.", "known_errors": "These are in r²SCAN+rVV10, with percentages of the values' mean size. A case's cells scatter by 0.12 eV (33%) on average, as a standard deviation, so a median of five is itself rough. In cells of 22 films, nearly all of light elements, eight k-points, relaxing at the final settings, or single points in a second code (our DFT code) each moved the value by at most 0.006 eV (under 2%) on average, as did eight copies of the cell with one molecule, in the learned potential. A harder search from another seed found a site more than 0.05 eV lower in 1 of 30 cells, by 0.38 eV (57% of that one).", "film_alone": {"atoms_in_a_cell": {"C": 96, "H": 54}, "density_g_per_cm3": 1.79, "median_gap_at_Γ_eV": {"r²SCAN+rVV10": 2.04, "rev-vdW-DF2": 1.89, "PBE0-D3(BJ)": 3.52, "r²SCAN": 2.05}}, "definitions": "A cell's energy of solution is that of moving one molecule or atom from the vacuum to the lowest site found in that cell, and is negative where it binds. The gas has to stay whole, with no new covalent bond, though it may bind to a metal's ion, and H₂O, NH₃, HF and H₂ to any cation. The potential relaxed it from dozens of starts in each cell, and r²SCAN+rVV10 from the lowest few of those. A real film also has rare sites that cells so small lack, which could hold the first of a gas more tightly. The gas's vibrations are harmonic, with the film held. One whose force constant is negative or under 0.05 eV/Å² is listed as soft, and is raised to that wherever it's used. The film's strain energy is that of its atoms as they stand, with the gas taken away, minus the relaxed film's. Two of the film's atoms count as bonded up to 0.33 Å beyond their covalent radii's sum, but not a metal to a metal, Si or Ge, nor two cations that only share an edge. A bond is listed as broken or made only if their distance also changes by more than 0.5 Å.", "cells_with_a_value": 5, "median_energy_of_solution_eV": {"r²SCAN+rVV10": -0.04, "rev-vdW-DF2": -0.06, "PBE0-D3(BJ)": -0.04, "r²SCAN": 0.0}, "methods_with_dispersion_agree": {"on_the_sign": true, "spread_eV": 0.02}, "r²SCAN+rVV10's_median_with_the_gas's_zero-point_energy_eV": -0.02, "by_cell": {"cell 1": {"energy_above_the_free_gas_eV": {"r²SCAN+rVV10": -0.02, "rev-vdW-DF2": -0.03, "PBE0-D3(BJ)": -0.02, "r²SCAN": 0.03}, "r²SCAN+rVV10": {"zero-point_energy_above_the_free_gas's_eV": 0.02, "gas's_wavenumbers_per_cm": ["soft", 120, 180], "nearest_contacts_Å": "He···H 2.50, He···H 2.54, He···H 2.59, He···H 2.63, He···H 2.70, He···H 2.72", "gas's_Bader_charge": -0.02, "from_its_centre_to_the_untouched_film's_nearest_atom_Å": 2.48, "film's_largest_move_Å": "H 0.02", "film's_strain_energy_eV": 0.0, "film's_bonds_changed": "none", "film's_atoms_within_4_Å_of_that_centre": "H -2.08 0.59 -1.25; H -0.01 -0.97 -2.35; H 1.55 -0.26 -2.06; H 1.38 -1.88 1.20; H 1.57 1.75 1.32; H -0.65 0.75 -2.53; H -0.37 1.68 2.19; H -2.33 1.67 0.65; C 1.01 -0.97 -2.72; C -0.71 0.91 2.87; H 2.69 1.56 -0.04; C -0.08 -0.25 3.12; C 1.88 -1.51 2.09; C 1.28 -0.70 2.97; C 2.40 2.22 0.79; H -0.70 -3.23 0.80; H -1.59 -1.50 -2.64; H -2.58 -1.89 -1.29; C -3.15 0.45 -1.40; H -1.34 -2.19 2.38; H 2.17 -2.95 -0.17; C -3.39 1.44 0.86; C -0.78 1.26 -3.49; C 1.62 -2.32 -2.63; C -3.33 0.42 1.96; C -2.61 -1.74 -2.37; H 3.87 -0.10 0.94"}}, "cell 2": {"energy_above_the_free_gas_eV": {"r²SCAN+rVV10": -0.04, "rev-vdW-DF2": -0.06, "PBE0-D3(BJ)": -0.04, "r²SCAN": 0.0}, "r²SCAN+rVV10": {"zero-point_energy_above_the_free_gas's_eV": 0.01, "gas's_wavenumbers_per_cm": ["soft", 60, 120], "nearest_contacts_Å": "He···H 2.65, He···H 2.80, He···H 2.80, He···H 2.81, He···H 2.87, He···H 2.99", "gas's_Bader_charge": -0.01, "from_its_centre_to_the_untouched_film's_nearest_atom_Å": 2.65, "film's_largest_move_Å": "H 0.00", "film's_strain_energy_eV": 0.0, "film's_bonds_changed": "none", "film's_atoms_within_4_Å_of_that_centre": "H 0.44 -2.60 0.31; H -1.04 2.60 0.06; H 0.26 1.99 -1.96; H 2.05 -1.79 0.70; H -2.77 0.40 -0.64; H 2.74 0.94 -0.74; C 0.95 -1.80 2.57; H 1.61 2.86 -0.15; C -2.91 -1.74 -0.19; C -3.40 -0.31 -0.07; C -2.44 -2.16 1.05; H 1.70 -0.93 -2.83; H -2.02 1.33 -2.46; C 2.13 -2.14 1.74; H -0.96 -3.16 -1.16; H -0.58 0.28 3.46; C -3.22 -0.02 1.44; C -2.65 -1.22 2.00; C -0.21 -2.44 2.70; H 2.57 0.24 2.63; C 0.24 -3.64 0.53; C -1.16 3.60 -0.37; C 0.20 3.00 -2.39; C 3.60 0.76 -1.37"}}, "cell 3": {"energy_above_the_free_gas_eV": {"r²SCAN+rVV10": -0.04, "rev-vdW-DF2": -0.06, "PBE0-D3(BJ)": -0.05, "r²SCAN": 0.0}, "r²SCAN+rVV10": {"zero-point_energy_above_the_free_gas's_eV": 0.01, "gas's_wavenumbers_per_cm": ["soft", "soft", 80], "nearest_contacts_Å": "He···H 2.77, He···H 2.80, He···H 2.95, He···H 2.95, He···H 2.97, He···H 3.00", "gas's_Bader_charge": -0.01, "from_its_centre_to_the_untouched_film's_nearest_atom_Å": 2.77, "film's_largest_move_Å": "H 0.02", "film's_strain_energy_eV": 0.0, "film's_bonds_changed": "none", "film's_atoms_within_4_Å_of_that_centre": "H 0.91 2.42 1.01; H 1.30 -2.43 -0.48; H -1.68 -1.22 2.09; H -1.19 -2.50 1.03; H -1.74 1.44 -1.93; H -0.15 0.49 -2.96; H 2.67 -0.88 1.10; H -2.05 2.41 -0.12; H -0.74 -0.32 3.21; C -1.75 -2.29 1.95; C 1.62 -3.27 0.17; H -2.50 0.75 2.56; C 1.81 -2.81 1.57; C 2.77 -1.72 1.79; H -2.88 -2.08 -1.27; C 1.63 3.10 1.46; H 0.52 -1.40 -3.51; H -2.95 2.02 1.35; H 2.96 2.31 -0.73; C 0.07 1.36 -3.58; H 2.54 -0.02 -2.90; H 1.71 2.26 -2.67; H 2.81 0.52 2.66; H 3.28 1.78 1.20"}}, "cell 4": {"energy_above_the_free_gas_eV": {"r²SCAN+rVV10": 0.0, "rev-vdW-DF2": 0.01, "PBE0-D3(BJ)": 0.01, "r²SCAN": 0.05}, "r²SCAN+rVV10": {"zero-point_energy_above_the_free_gas's_eV": 0.03, "gas's_wavenumbers_per_cm": [90, 140, 230], "nearest_contacts_Å": "He···H 2.40, He···H 2.46, He···H 2.46, He···H 2.47, He···H 2.48, He···H 2.52", "gas's_Bader_charge": -0.02, "from_its_centre_to_the_untouched_film's_nearest_atom_Å": 2.37, "film's_largest_move_Å": "H 0.03", "film's_strain_energy_eV": 0.0, "film's_bonds_changed": "none", "film's_atoms_within_4_Å_of_that_centre": "H 2.17 -0.97 0.31; H -2.03 0.45 -1.30; H -1.46 -1.58 -1.19; H 1.01 -1.89 1.24; H -1.09 2.23 0.01; H 0.92 2.17 0.91; H -2.53 -0.50 0.06; H 1.68 0.12 -1.98; H -0.38 1.48 2.10; H 1.01 -2.14 -1.35; C 1.89 -2.00 0.60; H 0.71 1.50 -2.46; C -2.89 0.27 -0.64; C -2.00 2.22 0.59; H 0.24 0.01 3.18; C 1.72 1.08 -2.52; C 1.55 -2.79 -0.64; C -3.05 1.45 0.27; C -1.57 -1.04 2.97; H -1.28 -2.02 2.61; C -2.11 -2.32 -1.66; C 1.40 3.14 1.11; C -0.87 2.16 2.81; H 3.05 1.97 0.55; C -2.72 -0.44 2.65; H 1.18 -1.10 -3.47; C -0.66 -0.18 3.80; H 0.04 3.85 -0.42; C 2.77 1.95 -1.92; H -1.80 -3.46 0.12; C -2.06 2.78 1.99; H 1.11 -2.07 3.24"}}, "cell 5": {"energy_above_the_free_gas_eV": {"r²SCAN+rVV10": -0.05, "rev-vdW-DF2": -0.07, "PBE0-D3(BJ)": -0.05, "r²SCAN": 0.0}, "r²SCAN+rVV10": {"zero-point_energy_above_the_free_gas's_eV": 0.01, "gas's_wavenumbers_per_cm": ["soft", "soft", 70], "nearest_contacts_Å": "He···H 2.92, He···H 2.92, He···H 2.99, He···H 3.00, He···H 3.01, He···H 3.08", "gas's_Bader_charge": -0.01, "from_its_centre_to_the_untouched_film's_nearest_atom_Å": 2.92, "film's_largest_move_Å": "H 0.01", "film's_strain_energy_eV": 0.0, "film's_bonds_changed": "none", "film's_atoms_within_4_Å_of_that_centre": "H -0.48 -0.49 -2.84; H -1.67 1.67 -1.73; H -0.37 -2.59 1.44; H 1.05 0.76 -2.71; H -0.49 -0.60 2.91; H 2.00 2.06 1.10; H -2.58 1.77 0.29; H 2.80 0.21 -1.41; H 1.24 0.58 3.16; H -1.56 1.93 2.45; H 0.58 -3.53 -0.36; H -0.36 1.16 3.57; C 1.91 1.39 -2.96; C -2.67 2.71 -0.27; C -2.30 2.56 -1.74; H -1.78 -3.42 0.27; H 1.39 3.20 -1.75; H -1.42 -3.20 -1.75; H -3.87 -0.64 0.03; C -1.14 -0.76 -3.68; C 2.64 -0.98 2.77; C 3.15 0.82 -2.25; C -0.02 -3.28 2.22"}}}, "run_times": ["r²SCAN+rVV10 relaxation and vibrations of the free gas, in VASP (1 atoms): 45 s on 16 vCPUs (AMD EPYC).", "single points in r²SCAN+rVV10, then rev-vdW-DF2, then r²SCAN, then PBE0-D3(BJ), in VASP, 16 runs (1 to 151 atoms): 185 to 1,973 s each on 16 vCPUs (AMD EPYC, Intel Xeon).", "r²SCAN+rVV10 relaxation of the film alone, in VASP, 5 runs (150 atoms): 154 to 222 s each on 16 vCPUs (AMD EPYC).", "the search for sites and paths with the learned potential PET-MAD-S 1.6, 5 runs (151 atoms): 1,432 to 4,002 s each on 16 vCPUs (AMD EPYC).", "r²SCAN+rVV10 relaxation of the gas at a site, in VASP, 20 runs (151 atoms): 99 to 368 s each on 16 vCPUs (AMD EPYC, Intel Xeon).", "r²SCAN+rVV10 search for the saddle at a top, in VASP, 15 runs (151 atoms): 201 to 381 s each on 16 vCPUs (AMD EPYC, Intel Xeon).", "r²SCAN+rVV10 relaxations from both sides of the highest top, in VASP, 5 runs (151 atoms): 621 to 1,111 s each on 16 vCPUs (AMD EPYC).", "single points in r²SCAN+rVV10, in VASP, 10 runs (150 atoms): 185 to 291 s each on 16 vCPUs (AMD EPYC, Intel Xeon).", "r²SCAN+rVV10 vibrations of the gas in the held film, in VASP, 10 runs (151 atoms): 216 to 433 s each on 16 vCPUs (AMD EPYC, Intel Xeon)."]}